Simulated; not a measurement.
{"formula": "C26H36MnN2O14", "space_group": "P-1", "property": "orbital make-up of the electronic states", "method": {"name": "r²SCAN+rVV10, with Löwdin's projections of the states", "program": "our DFT code", "known_error": "In our tests on 61 crystals, our DFT code and VASP agreed within 0.05 eV on a centre and 1 point on a share nine times in ten, but another choice of orbitals often changes a share by 10 to 60% of itself, and typically moves a centre by 0.1 eV, or by 0.3 for an early metal's d and 0.7 for a metal's p."}, "notes": ["Our DFT code projects the states on free atoms' orbitals, made orthogonal by Löwdin's method, and our own script averages over energy, so counts and shares are approximate.", "A shell's centre is the mean energy of the middle 80% of its filled states, over all its element's atoms, and its marks are the means around their 10% and 90% points. Its count includes its share of the bonds, so a formally empty shell has one too.", "Energies are from the valence-band top, and states are counted down to −12 eV. A shell may have gaps between its marks, so its centre is a mean and needn't be a level. Weight in a distant band can pull a mark far out, and the centre too.", "The shares of the highest filled and the lowest empty state are means over any states that are degenerate with them. Those within 0.3 eV can differ, since a flatter band nearby can outweigh that state.", "The rest of the states lies in shells that aren't named, such as most elements' outer s, or in no orbital, as between the atoms. Most metals' empty p shells aren't projected on, so their neighbours' counts and shares take in part of that weight.", "The remaining notes are on the crystal's structure and ground state.", "Without a U, the gap in r²SCAN+rVV10 of a compound with moments on an open d shell can be several times too narrow.", "r²SCAN+rVV10 can choose the wrong magnetic order, or give one to a crystal that really has none."], "caution": "Some of these results are doubtful; see the notes after them.", "structure": {"cell": {"a": 7.168, "b": 7.496, "c": 13.514, "alpha": 85.7, "beta": 83.25, "gamma": 73.27}, "sites": [["N", "2i", 0.335, 0.763, 0.7524], ["H", "2i", 0.0119, 0.3455, 0.0744], ["H", "2i", 0.0907, 0.6272, 0.0256], ["H", "2i", 0.114, 0.1581, 0.8284], ["H", "2i", 0.1343, 0.5471, 0.409], ["H", "2i", 0.1286, 0.0434, 0.6382], ["H", "2i", 0.1845, 0.2945, 0.54], ["H", "2i", 0.1908, 0.1488, 0.1881], ["H", "2i", 0.197, 0.8091, 0.1463], ["H", "2i", 0.2595, 0.9542, 0.8252], ["H", "2i", 0.2368, 0.8966, 0.318], ["H", "2i", 0.3259, 0.1792, 0.9539], ["H", "2i", 0.3325, 0.6089, 0.5258], ["H", "2i", 0.3645, 0.8371, 0.0616], ["H", "2i", 0.3826, 0.0186, 0.6075], ["H", "2i", 0.3282, 0.3085, 0.0398], ["H", "2i", 0.3985, 0.6035, 0.8816], ["H", "2i", 0.4372, 0.3026, 0.6191], ["H", "2i", 0.4663, 0.3004, 0.8021], ["Mn", "1a", 0, 0, 0], ["C", "2i", 0.1232, 0.52, 0.2121], ["C", "2i", 0.157, 0.4043, 0.3895], ["C", "2i", 0.1562, 0.3671, 0.2902], ["C", "2i", 0.1868, 0.2621, 0.4632], ["C", "2i", 0.1875, 0.1825, 0.2649], ["C", "2i", 0.2162, 0.0396, 0.337], ["C", "2i", 0.216, 0.079, 0.4365], ["C", "2i", 0.2652, 0.9534, 0.6026], ["C", "2i", 0.317, 0.7643, 0.6549], ["C", "2i", 0.3495, 0.6015, 0.6045], ["C", "2i", 0.3875, 0.5988, 0.8026], ["C", "2i", 0.4057, 0.4319, 0.6572], ["C", "2i", 0.4248, 0.4295, 0.7581], ["O", "2i", 0.054, 0.7139, 0.9673], ["O", "2i", 0.0767, 0.6871, 0.2373], ["O", "2i", 0.1444, 0.475, 0.1212], ["O", "2i", 0.1987, 0.0619, 0.8698], ["O", "2i", 0.2321, 0.8961, 0.0943], ["O", "2i", 0.2476, 0.9288, 0.5012], ["O", "2i", 0.4064, 0.2418, 0.9831]], "relaxed_in": "r²SCAN+rVV10", "starting_structure": "a measured one from the Crystallography Open Database"}, "values": {"filled_shells": {"N 2p": {"electrons_per_atom": 3.3, "centre_eV": -4.81, "lower_mark_eV": -9.2, "upper_mark_eV": -2.5}, "H 1s": {"electrons_per_atom": 0.5, "centre_eV": -7.55, "lower_mark_eV": -10.3, "upper_mark_eV": -4.3}, "Mn 3d": {"electrons_per_atom": 5.2, "centre_eV": -1.62, "lower_mark_eV": -5.1, "upper_mark_eV": -0.1}, "C 2p": {"electrons_per_atom": 2.6, "centre_eV": -6.05, "lower_mark_eV": -10.0, "upper_mark_eV": -2.3}, "O 2p": {"electrons_per_atom": 4.8, "centre_eV": -5.43, "lower_mark_eV": -9.4, "upper_mark_eV": -2.6}}, "shares_within_0.3_eV_of_the_valence_band_top_percent": {"Mn 3d": 71, "O 2p": 23, "H 1s": 1, "the rest": 4}, "shares_within_0.3_eV_of_the_conduction_band_bottom_percent": {"C 2p": 69, "N 2p": 16, "O 2p": 7, "H 1s": 3, "the rest": 5}, "shares_of_the_highest_filled_state_percent": {"Mn 3d": 71, "O 2p": 23, "H 1s": 1, "the rest": 5}, "shares_of_the_lowest_empty_state_percent": {"C 2p": 69, "N 2p": 13, "O 2p": 9, "H 1s": 4, "the rest": 6}, "other_spins_edge_below_the_valence_band_top_eV": 1.53, "other_spins_edge_above_the_conduction_band_bottom_eV": 0.0, "top_and_bottom_have_opposite_spins": false}, "ground_state": {"method": "r²SCAN+rVV10", "program": "our DFT code", "energy_above_hull_meV_per_atom": 146, "magnetic_order": "ferromagnetic", "kind_of_order_is_decided_in_this_method": false}, "notes_on_the_results": {"notes": ["What a shell has below the lowest energy that is counted, as in the 2s bands of N, O and F, is left out, so its count can be short. That limit may run through a band here, so the marks and centres of H 1s and C 2p may depend on it.", "The remaining notes are on the crystal's structure and ground state.", "Its volume ends 7% smaller than in the measured structure from which it began. The calculation leaves out thermal and zero-point expansion.", "The magnetic order is undecided, since the lowest states are too close to rank with confidence. The spins lie 7.2 Å or more apart and hardly couple, so they would be paramagnetic at all but the lowest temperatures."]}, "run_times": {"this_property": ["Our DFT code, r²SCAN+rVV10 single point with density of states (79 atoms, 48 k-points, 320-point k-mesh for the density of states, spin-polarised): 5.2 min on 16 vCPUs (AMD EPYC)."]}}